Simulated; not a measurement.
{"formula": "Pd4GeSe8", "space_group": "R-3m", "property": "plasma frequency and Fermi velocity", "method": {"name": "r²SCAN", "program": "The DFT code and BoltzTraP2 26.3.1", "known_error": "In our tests on 28 metals, its plasma frequencies missed the measured ones by 13% in the median and were mostly too high, most of all in the magnets Fe and FeSn, at 1.7 and 2.6 times the measured."}, "notes": ["BoltzTraP2 interpolated the bands from 580 irreducible k-points. The sums over the Fermi surface are at 300 K, without spin–orbit coupling. The plasma frequency is Drude's, unscreened. All electrons are taken to have one mean free path λ, which isn't calculated. Correlations that make electrons heavier are left out."], "structure": {"cell": {"a": 7.472, "c": 17.909}, "sites": [["Pd", "3a", 0, 0, 0], ["Pd", "9e", 0.5, 0, 0], ["Ge", "3b", 0, 0, 0.5], ["Se", "6c", 0, 0, 0.2591], ["Se", "18h", 0.1618, 0.8382, 0.5907]], "relaxed_in": "r²SCAN", "starting_structure": "a calculated one from the Alexandria database"}, "values": {"plasma_frequency_eV": 3.18, "rms_fermi_velocity_1e5_m_per_s": 4.65, "resistivity_times_mean_free_path_1e-16_ohm_m2": 24.8, "lowest_plasma_frequency_eV": 3.15, "highest_plasma_frequency_eV": 3.2, "resistivity_times_mean_free_path_along_best_axis_1e-16_ohm_m2": 24.5, "resistivity_times_mean_free_path_along_worst_axis_1e-16_ohm_m2": 24.9}, "ground_state": {"method": "r²SCAN", "program": "dft", "energy_above_hull_meV_per_atom": 88, "magnetic_order": "none"}, "notes_on_the_results": {"notes": ["The plasma frequency is 3.20 eV in the ab plane and 3.15 along c, with a root mean square of 3.18. On their own k-mesh, these sums have 0.40 states per eV and atom at the Fermi level.", "The resistivity times λ is 24.9 × 10⁻¹⁶ Ω m² in the ab plane and 24.5 along c, with a harmonic mean of 24.8."]}, "run_times": {"this_property": ["r²SCAN single point with band energies, 7 runs (13 atoms, 196 k-points): from 13 s (bands at 44 k-points) to 71 s (bands at 320 k-points) on 16 vCPUs (Intel Xeon), summing to 4.6 min.", "BoltzTraP2, band interpolation and Boltzmann transport, 4 runs (13 atoms, 5 bands): from 3 s (44 irreducible k-points) to 5 s (580 irreducible k-points) on 4 vCPUs (AMD EPYC), summing to 14 s.", "Together these used 75 vCPU-minutes."]}}